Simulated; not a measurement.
{"formula": "C10H12O2S4W", "space_group": "P-1", "property": "orbital make-up of the electronic states", "method": {"name": "r²SCAN+rVV10, with Löwdin's projections of the states", "program": "our DFT code", "known_error": "In our tests on 61 crystals, our DFT code and VASP agreed within 0.05 eV on a centre and 1 point on a share nine times in ten, but another choice of orbitals often changes a share by 10 to 60% of itself, and typically moves a centre by 0.1 eV, or by 0.3 for an early metal's d and 0.7 for a metal's p."}, "notes": ["Our DFT code projects the states on free atoms' orbitals, made orthogonal by Löwdin's method, and our own script averages over energy, so counts and shares are approximate.", "A shell's centre is the mean energy of the middle 80% of its filled states, over all its element's atoms, and its marks are the means around their 10% and 90% points. Its count includes its share of the bonds, so a formally empty shell has one too.", "What a shell has below the lowest energy that is counted, as in the 2s bands of N, O and F, is left out, so its count can be short.", "Energies are from the valence-band top, and states are counted down to −12 eV. A shell may have gaps between its marks, so its centre is a mean and needn't be a level. Weight in a distant band can pull a mark far out, and the centre too.", "The shares of the highest filled and the lowest empty state are means over any states that are degenerate with them. Those within 0.3 eV can differ, since a flatter band nearby can outweigh that state.", "The rest of the states lies in shells that aren't named, such as most elements' outer s, or in no orbital, as between the atoms. Most metals' empty p shells aren't projected on, so their neighbours' counts and shares take in part of that weight.", "These states are calculated without spin–orbit coupling, which would split W 5d."], "caution": "The crystal's structure or ground state is in some doubt; see the notes after the results.", "structure": {"cell": {"a": 7.021, "b": 7.407, "c": 13.534, "alpha": 93.62, "beta": 92.47, "gamma": 95.35}, "sites": [["W", "2i", 0.2252, 0.2753, 0.2361], ["H", "2i", 0.0742, 0.7791, 0.4827], ["H", "2i", 0.1509, 0.6256, 0.109], ["H", "2i", 0.1685, 0.358, 0.8396], ["H", "2i", 0.1476, 0.8637, 0.121], ["H", "2i", 0.222, 0.1307, 0.8459], ["H", "2i", 0.234, 0.3193, 0.5848], ["H", "2i", 0.2988, 0.7649, 0.0356], ["H", "2i", 0.2844, 0.9114, 0.4528], ["H", "2i", 0.2922, 0.7666, 0.5511], ["H", "2i", 0.3763, 0.2735, 0.4827], ["H", "2i", 0.3745, 0.1339, 0.584], ["H", "2i", 0.4008, 0.3105, 0.8789], ["C", "2i", 0.0002, 0.7386, 0.9897], ["C", "2i", 0.0422, 0.1029, 0.3004], ["C", "2i", 0.1593, 0.7484, 0.0677], ["C", "2i", 0.1883, 0.2671, 0.987], ["C", "2i", 0.2283, 0.7794, 0.477], ["C", "2i", 0.2487, 0.2674, 0.8823], ["C", "2i", 0.2788, 0.6293, 0.4065], ["C", "2i", 0.3702, 0.2736, 0.5634], ["C", "2i", 0.3981, 0.0799, 0.2514], ["C", "2i", 0.4653, 0.6069, 0.387], ["O", "2i", 0.0595, 1.0012, 0.6631], ["O", "2i", 0.4938, 0.9636, 0.2608], ["S", "2i", 0.0594, 0.7373, 0.868], ["S", "2i", 0.0961, 0.4824, 0.3511], ["S", "2i", 0.3639, 0.2652, 0.0787], ["S", "2i", 0.484, 0.5615, 0.6977]], "relaxed_in": "r²SCAN+rVV10", "starting_structure": "a measured one from the Crystallography Open Database"}, "values": {"filled_shells": {"W 5d": {"electrons_per_atom": 4.8, "centre_eV": -2.91, "lower_mark_eV": -7.4, "upper_mark_eV": -0.4}, "H 1s": {"electrons_per_atom": 0.6, "centre_eV": -5.17, "lower_mark_eV": -8.5, "upper_mark_eV": -3.1}, "C 2p": {"electrons_per_atom": 2.8, "centre_eV": -5.27, "lower_mark_eV": -8.2, "upper_mark_eV": -2.0}, "O 2p": {"electrons_per_atom": 4.4, "centre_eV": -6.61, "lower_mark_eV": -9.3, "upper_mark_eV": -3.6}, "S 3p": {"electrons_per_atom": 4.1, "centre_eV": -2.9, "lower_mark_eV": -6.8, "upper_mark_eV": -1.1}}, "shares_within_0.3_eV_of_the_valence_band_top_percent": {"C 2p": 43, "S 3p": 24, "W 5d": 22, "H 1s": 4, "O 2p": 3, "the rest": 5}, "shares_within_0.3_eV_of_the_conduction_band_bottom_percent": {"S 3p": 47, "C 2p": 27, "W 5d": 15, "O 2p": 6, "H 1s": 2, "the rest": 3}, "shares_of_the_highest_filled_state_percent": {"C 2p": 46, "S 3p": 25, "W 5d": 19, "H 1s": 4, "O 2p": 1, "the rest": 5}, "shares_of_the_lowest_empty_state_percent": {"S 3p": 46, "C 2p": 25, "W 5d": 17, "O 2p": 6, "H 1s": 2, "the rest": 3}}, "ground_state": {"method": "r²SCAN+rVV10", "program": "our DFT code", "energy_above_hull_meV_per_atom": 193, "magnetic_order": "none"}, "notes_on_the_results": {"notes": ["The remaining notes are on the crystal's structure and ground state.", "In our tests on crystals of molecules, so narrow a gap in r²SCAN+rVV10 was typically 25 to 40% narrower than HSE06's."]}, "run_times": {"this_property": ["Our DFT code, r²SCAN+rVV10 single point with density of states (58 atoms, 48 k-points, 320-point k-mesh for the density of states): 4.3 min on 16 vCPUs (Intel Xeon)."]}}